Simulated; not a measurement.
{"formula": "BaCdSbF", "space_group": "P4/nmm", "property": "surface energy and band edges", "of": {"face": "(1 0 2)", "termination": "CdF, with Sb at 0.42 Å beneath it as cut"}, "method": {"name": "r²SCAN+rVV10 on a slab, with HSE06 for the band edges that are marked so", "program": "dft", "known_error": "In our tests on ten faces, ionisation energies were on average 0.4 eV off in HSE06 and 0.8 in r²SCAN, and up to 1.1 and 1.7 too low (MgO), and seven faces' affinities 0.3 and 0.4 eV off on average, and up to 0.9 and 1.2; the surface energy is untested."}, "notes": ["The band edges are the crystal's own, and leave out the face's states in the gap.", "The cut breaks 6.5 Ba–Sb (3.65 Å), 3.3 Ba–F (2.67 Å) and 3.3 Cd–Sb (2.93 Å) bonds per nm², besides 3.3 Cd–Cd (3.25 Å) contacts, for the two new faces together.", "The slab is bare and stoichiometric. A learned potential (PET-OMat) chose its cut and starting positions, from which r²SCAN+rVV10 relaxed it, with its middle held. A reconstruction may have been missed.", "The remaining notes are on the crystal's structure and ground state.", "Without spin–orbit coupling, a narrow gap in r²SCAN+rVV10 of a compound of Sb, Te, Hg or Tl can be too wide as well as too narrow.", "With spin–orbit coupling a gap in r²SCAN+rVV10 is usually too narrow, so it needn't be nearer the real one than the gap without."], "values": {"surface_energy_J_per_m2": 0.55, "ionisation_energy_eV": 3.64, "electron_affinity_eV": 3.08, "ionisation_energy_hse06_eV": 3.71, "electron_affinity_hse06_eV": 2.84, "gap_at_face_eV": 0.36, "filled_surface_states_above_valence_top_eV": 0.21, "tensile_surface_stress_averaged_over_directions_N_per_m": 0.5, "outer_atoms_move_out_from_slab_middle_A": {"F": -0.15, "Cd": -0.26}}, "structure": {"origin_choice": 2, "cell": {"a": 4.595, "c": 9.659}, "sites": [["Ba", "2c", 0.25, 0.25, 0.3601], ["Cd", "2a", 0.75, 0.25, 0], ["Sb", "2c", 0.25, 0.25, 0.8126], ["F", "2b", 0.75, 0.25, 0.5]], "relaxed_in": "r²SCAN+rVV10", "starting_structure": "a measured one from the Crystallography Open Database", "slab": {"atoms": 48, "thickness_A": 20.0, "surface_cell": {"a": 4.6, "b": 13.33, "gamma": 90.0}}}, "ground_state": {"method": "r²SCAN+rVV10", "program": "dft", "energy_above_hull_meV_per_atom": 0, "magnetic_order": "none"}, "notes_on_the_results": {"notes": ["The values leave out spin–orbit coupling, which takes the crystal's gap from 0.56 to 0.36 eV, and can move both band edges."]}, "run_times": {"this_property": ["The learned potential PET-OMat, first guess at the structure, which DFT may not use (8 atoms): 14 s on 4 vCPUs (Intel Xeon).", "The learned potential PET-OMat, screening and relaxations of candidate slabs, 3 runs (at most 128 atoms): from 25 s (1 face) to 2.9 min (12 faces) on 16 vCPUs, summing to 4.0 min.", "r²SCAN+rVV10 relaxation in a fixed cell (32 atoms, 10 k-points, cell with vacuum, 5 steps): 2.0 min on 4 vCPUs (Intel Xeon Platinum 8375C).", "r²SCAN+rVV10 relaxation in a fixed cell (48 atoms, 10 k-points, cell with vacuum, 5 steps): 53 s on 16 vCPUs (AMD EPYC).", "r²SCAN+rVV10 single point, 4 runs: from 9 s (8 atoms, 189 k-points) to 2.9 min (48 atoms, 21 k-points, cell with vacuum) on 4 vCPUs, summing to 5.6 min.", "r²SCAN+rVV10 single point with band energies, 4 runs (21 k-points, bands at 18 k-points, cell with vacuum): from 43 s (40 atoms) to 74 s (48 atoms) on 16 vCPUs (AMD EPYC), summing to 4.0 min.", "r²SCAN+rVV10 single point with band energies (8 atoms, 72 k-points, bands at 1 k-point): 9 s on 4 vCPUs (AMD EPYC).", "HSE06 single point (8 atoms, 72 k-points): 14 s on 16 vCPUs (AMD EPYC).", "r²SCAN+rVV10 single point, 7 runs (cell with vacuum): from 14 s to 50 s (both of those: 24 atoms, 21 k-points) on 16 vCPUs, summing to 3.0 min.", "r²SCAN+rVV10 single point, 4 runs: from 12 s (8 atoms, 168 k-points) to 36 s (24 atoms, 8 k-points, cell with vacuum) on 4 vCPUs, summing to 1.9 min.", "HSE06 single point, 4 runs (8 k-points, cell with vacuum): from 52 s (24 atoms) to 2.0 min (32 atoms) on 16 vCPUs (AMD EPYC), summing to 5.3 min.", "r²SCAN+rVV10 relaxation in a fixed cell, 6 runs (15 k-points, cell with vacuum): from 24 s (24 atoms, 7 steps) to 1.9 min (40 atoms, 5 steps) on 16 vCPUs, summing to 4.5 min.", "r²SCAN+rVV10 single point with band energies (8 atoms, 147 k-points, bands at 1 k-point): 5 s on 4 vCPUs (Intel Xeon 6975P-C).", "Together these used 6.5 vCPU-hours.", "These runs were for 4 cuts of its faces together."]}}